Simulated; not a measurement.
{"formula": "SnGe7Te8", "space_group": "R3m", "property": "core-level shift in X-ray photoemission", "of": {"line": "Sn 3d", "reference": "white tin, in space group 141"}, "method": {"name": "r²SCAN without spin–orbit coupling, with a core electron taken out of one atom in a supercell of 64 atoms, and the valence electrons relaxed (ΔSCF). Our own script subtracts the reference crystal's result", "program": "VASP 6.6.1, with our DFT code and pydefect 0.10.1 for a charged supercell's images", "known_error": "In our tests on 31 lines of mostly covalent crystals with a gap and no oxygen or halogen, it missed the measured shifts by 0.3 eV on average, usually too high, and by about 0.9 in diamond, AlN and ZnS, while in ionic oxides most shifts were about 1 eV too high."}, "notes": ["The hole leaves the supercell charged. The screening part includes a correction of +0.05 eV for its periodic images, with the electrons' permittivity of 31.5 to 39.0 that our DFT code gives in r²SCAN.", "Counted from the valence band's top, as the known error's measurements of such crystals are too, a shift tells as much of that top as of the atom's charge. Counted from the Fermi level, as most spectra are, the line would lie higher by up to that top's real distance from the conduction band. The top is r²SCAN's, whose error differs between kinds of state, so a small shift between two crystals with unlike tops may be the functional's.", "If the valence band's top is mainly of the p states of Te, spin–orbit coupling would raise it, and the shift with it, by tenths of an eV.", "A positive shift is a higher binding energy than the reference's. The initial-state part is from the level's depth in the ground state, and the screening part is positive where the hole is screened less well than in the reference. Satellites, vibrations and surfaces are left out.", "The level's depth is from the crystal's own cell, and the screening part from two runs of the supercell with the same settings, with the hole and without. There the hole's atom is a species of its own, and the others may have softer PAW files.", "The reference was calculated at its measured structure."], "caution": "The crystal's structure or ground state is in some doubt; see the notes after the results.", "structure": {"cell": {"a": 8.415, "c": 21.837}, "sites": [["Sn", "3a", 0, 0, 0], ["Ge", "3a", 0, 0, 0.4979], ["Ge", "9b", 0.1672, 0.8328, 0.3267], ["Ge", "9b", 0.1662, 0.8338, 0.8279], ["Te", "3a", 0, 0, 0.2611], ["Te", "3a", 0, 0, 0.7614], ["Te", "9b", 0.1619, 0.8381, 0.5923], ["Te", "9b", 0.1685, 0.8315, 0.0964]], "relaxed_in": "r²SCAN+rVV10", "starting_structure": "an ordered model of a disordered alloy, made by putting other elements into a structure from the Materials Project or the Crystallography Open Database and relaxing it with the learned potential PET-OMat"}, "values": {"binding_energy_from_the_valence_band_top_eV": 485.62, "binding_energy_shift_eV": 0.72, "initial_state_part_eV": 0.3, "screening_part_eV": 0.43, "counted_from": "the valence band's top", "reference_counted_from": "the Fermi level"}, "ground_state": {"method": "r²SCAN+rVV10", "program": "our DFT code", "energy_above_hull_meV_per_atom": 30, "magnetic_order": "none"}, "notes_on_the_results": {"notes": ["The remaining notes are on the crystal's structure and ground state.", "In r²SCAN+rVV10, a gap as narrow as this crystal's is often half the real one, or less."]}, "run_times": {"this_property": ["Our DFT code, r²SCAN DFPT permittivity and Born charges with their ground state (16 atoms, 108 k-points, 768-point k-mesh for the density and further k-points of its own for the field's response): 12 min on 16 vCPUs (AMD EPYC).", "pydefect, image-charge correction: 1 s on 4 vCPUs (Intel Xeon).", "Its runs, timed or not, include those on its reference."]}}